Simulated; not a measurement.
{"formula": "Cd3BeO4", "space_group": "Pmn2_1", "property": "electronic permittivity and Born charges", "method": {"name": "HSE06 perturbation theory, with the ions held, on the structure from r²SCAN", "program": "dft", "known_error": "In our tests of HSE06 on 19 crystals without moments, the electronic permittivity was typically 2% from the measured one, and at worst 35% too low."}, "notes": ["Those differ slightly, which adds to the error of any difference between the runs, and can by itself fail a check.", "The indices and the reflectance, at normal incidence, hold well below the gap and above the vibrations, and the polarisability is by Clausius and Mossotti's relation. A single permittivity is a mean over directions, and the single index and the reflectance follow from the mean electronic permittivity. The principal indices are listed lowest first, and the birefringence is their spread.", "Tensors have x along a and y in the plane of a and b, and a Born tensor is that of the atom at its site's listed position, with a row for each direction of the field. An element's sites are numbered in the structure's order.", "The structure's stability wasn't tested in HSE06.", "The remaining notes are on the crystal's structure and ground state.", "The gap of an oxide of Zn, Cd, In or tetravalent Sn in r²SCAN is often half the real one."], "caution": "Some of these results are doubtful; see the notes after them.", "structure": {"cell": {"a": 6.666, "b": 5.839, "c": 5.415}, "sites": [["Cd", "2a", 0, 0.1474, 0], ["Cd", "4b", 0.2449, 0.3259, 0.4961], ["Be", "2a", 0, 0.8228, 0.4931], ["O", "2a", 0, 0.0914, 0.5959], ["O", "2a", 0, 0.818, 0.1909], ["O", "4b", 0.2081, 0.6884, 0.5922]], "relaxed_in": "r²SCAN", "starting_structure": "a calculated one from the Alexandria database"}, "values": {"electronic_permittivity": 4.27, "refractive_index": 2.07, "principal_refractive_indices": [2.059, 2.064, 2.074], "birefringence": 0.015, "reflectance_below_the_gap": 0.121, "electronic_polarisability_Å3_per_formula_unit": 13.1, "electronic_permittivity_tensor": [[4.24, 0, 0], [0, 4.26, 0], [0, 0, 4.3]], "born_charges_e": [{"site": "Cd1", "mean": 2.29, "tensor": [[2.35, 0, 0], [0, 2.2, -0.12], [0, 0.12, 2.32]]}, {"site": "Cd2", "mean": 2.23, "tensor": [[2.13, 0.1, 0.13], [-0.15, 2.26, -0.06], [-0.12, 0.05, 2.3]]}, {"site": "Be", "mean": 1.95, "tensor": [[1.98, 0, 0], [0, 1.97, 0.03], [0, 0, 1.9]]}, {"site": "O1", "mean": -2.19, "tensor": [[-2.02, 0, 0], [0, -2.42, -0.12], [0, -0.12, -2.14]]}, {"site": "O2", "mean": -2.17, "tensor": [[-2.07, 0, 0], [0, -2.01, 0.03], [0, 0.02, -2.44]]}, {"site": "O3", "mean": -2.17, "tensor": [[-2.26, 0.12, -0.13], [0.13, -2.13, 0.05], [-0.11, 0.05, -2.12]]}]}, "ground_state": {"method": "r²SCAN", "program": "dft", "energy_above_hull_meV_per_atom": 107, "magnetic_order": "none"}, "notes_on_the_results": {"notes": ["The field's k-mesh was a little too coarse. So HSE06's response is corrected by two thirds of the change that r²SCAN shows from that mesh to a converged one, since HSE06's electronic permittivity changed by about that share in our tests. Uncorrected, the mean electronic permittivity is 4.13.", "Where the gap without exact exchange is narrow or closed, as it is here, HSE06's electronic permittivity can be far off."]}, "run_times": {"this_property": ["HSE06 single point (16 atoms, 36 k-points): 27 s on 16 vCPUs (AMD EPYC).", "HSE06 DFPT permittivity and Born charges with their ground state (16 atoms, 36 k-points): 20 min on 16 vCPUs (AMD EPYC).", "r²SCAN DFPT permittivity and Born charges with their ground state (16 atoms, 36 k-points): 83 s on 16 vCPUs (AMD EPYC).", "r²SCAN DFPT permittivity and Born charges with their ground state (16 atoms, 120 k-points, 448-point k-mesh for the density and further k-points of its own for the field's response): 2.9 min on 16 vCPUs (AMD EPYC).", "Together these used 6.7 vCPU-hours."]}}